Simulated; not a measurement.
{"title": "Diffusion of Ni through Au, by vacancies", "series": ["Guests in Au, on the host's site", "Ni in elemental metals, on the host's site"], "method": "Plane-wave PAW DFT in our DFT code, in a neutral periodic cell of the ideal crystal, of fixed size, at 0 K, with no zero-point energy or spin–orbit coupling. The learned potential PET-MAD-S 1.6 proposed starting structures, and gives none of the values. r²SCAN relaxed them with quicker settings: a 2×2×2 k-mesh, a smearing of 0.2 eV, coarser grids, larger cores for a host's late metals, and plane waves that fade out around 390 eV. r²SCAN's energies are single points at those structures, on a 6×6×6 mesh (interpolated from a coarser one) with that cutoff at 510 eV and a search for lower electronic and magnetic states, and are extrapolated from a smearing of 0.1 eV to none. PBEsol, RPBE and optB86b-vdW gave single points on the coarse mesh, with spin only where r²SCAN has moments and with those structures stretched to each one's own lattice, and take r²SCAN's correction for the mesh.", "search": "The potential found 3 forms and tried 28 paths between them. r²SCAN then made 4 relaxations, screened the saddles that could matter by single points, and made 3 climbing-image elastic bands, from bent starts. No saddle's vibrations were calculated. The search allows one vacancy, within 5.3 Å of the guest, and at most one host atom on a wrong site, so it leaves out clusters of vacancies. This is diffusion through the perfect lattice, while in a real film grain boundaries are often much faster.", "definitions": "The migration barrier is the highest saddle of the lowest path found on which the guest can travel without end, over the defect's lowest form. The pair has to travel as a whole, so the vacancy must also get round the guest, or leave it and come back. A binding energy is positive where the two attract. The activation energies are the highest saddle over the lone guest on its site, with and without the cost of making the vacancy, and hold at low temperature while few guests are paired. But where a vacancy costs less than the binding energy, most guests on these sites are paired in equilibrium, so the one with equilibrium vacancies counts from the pair, and equals the migration barrier. Clusters aren't allowed for. A guest that prefers another sort of site has to pay that difference too. A removed host atom joins the host. A relaxation volume is by how much the defect would swell a free crystal, and directions are on the conventional cell's three axes.", "known_errors": "Against measurements, the main method's activation energies were 7% off on average (0.23 eV, and at worst 32% too low, for Pt in Pt) for self-diffusion in 9 metals, and 6% off on average (0.22 eV, and at worst 17% too high, for Al in Zr) for 14 solutes in Ni, W, Ti and Zr. Differences between guests in one host were off by 0.28 eV, which is 74% of their mean size, and 10 of the 11 over 0.3 eV had the right sign. That misses our mark for the differences. The barrier wasn't checked apart from the other terms. In tests, a final mesh 1.6 times as dense moved 9 barriers by 0.01 eV on average (0.4% of their size, and 0.03 eV at most), and 21 vacancies' formation energies by 0.03 eV on average (1.4% of their size, and 0.13 eV at most). Cells of twice the size moved 14 barriers by 0.09 eV on average (3.0% of their size, and 0.39 eV at most), and 12 vacancies' formation energies by 0.07 eV on average (2.3% of their size, and 0.29 eV at most). VASP in our DFT code's place moved 7 barriers by 0.01 eV on average (0.3% of their size, and 0.02 eV at most), and 4 vacancies' formation energies by 0.01 eV on average (0.3% of their size, and 0.02 eV at most). The search can miss a lower path or form. Of 53 routes that a test searched again, twice as hard and with other potentials, 4 ended with a saddle or a resting form over 0.1 eV lower, and 2 with one that much higher, by up to 23% of the barrier. Binding energies are less sure in proportion. The denser mesh moved 7 of them by 0.03 eV on average (9% of their size, and 0.06 eV at most), and the larger cells moved 10 by 0.04 eV (10%, and 0.14 eV at most).", "host": {"name": "Au", "structure": "face-centred cubic", "space_group": "Fm-3m (225)", "r²SCAN lattice constants, Å": [4.125, 4.125, 4.125], "r²SCAN bulk modulus, GPa": 154, "supercell": "108 sites, at least 12.37 Å from their images"}, "values": {"migration barrier, eV": {"r²SCAN": 0.68, "PBEsol": 0.93, "RPBE": 0.76, "optB86b-vdW": 0.84}, "vacancy's formation energy, eV": {"r²SCAN": 0.43, "PBEsol": 0.66, "RPBE": 0.29, "optB86b-vdW": 0.61}, "activation energy with equilibrium vacancies, eV": {"r²SCAN": 1.09, "PBEsol": 1.56, "RPBE": 1.02, "optB86b-vdW": 1.41}, "binding energy of the lowest pair, eV": {"r²SCAN": 0.02, "PBEsol": 0.03, "RPBE": 0.03, "optB86b-vdW": 0.03}, "activation energy at a fixed concentration of vacancies, eV": {"r²SCAN": 0.66, "PBEsol": 0.9, "RPBE": 0.74, "optB86b-vdW": 0.8}, "r²SCAN binding energy of a pair 5.05 Å apart, eV": -0.03, "the path's highest hop that moves the guest": {"in which": "the guest moves 3.0 Å", "its top over the lowest pair, eV": {"r²SCAN": 0.68, "PBEsol": 0.93, "RPBE": 0.76, "optB86b-vdW": 0.84}}, "directions": "That barrier is for travel in all three dimensions.", "agreement": "r²SCAN, PBEsol, RPBE and optB86b-vdW put the migration barrier from 0.68 to 0.93 eV, a spread of 37% of r²SCAN's value."}, "rates": {"about": "Each is log₁₀ of a rate in s⁻¹, as ν exp(−E/kT) with that functional's energy. ν is 2.2 THz, the frequency in a sine-shaped well of the limiting hop's r²SCAN height, length and mass. That leaves out the entropy and the number of equivalent hops, which can add two or more decades, and an error of 0.1 eV is 0.75 decades at 400 °C.", "one pair's passages over the highest saddle": {"100 °C": {"r²SCAN": 3.2, "PBEsol": -0.2, "RPBE": 2.0, "optB86b-vdW": 1.0}, "400 °C": {"r²SCAN": 7.3, "PBEsol": 5.4, "RPBE": 6.6, "optB86b-vdW": 6.1}, "800 °C": {"r²SCAN": 9.2, "PBEsol": 8.0, "RPBE": 8.7, "optB86b-vdW": 8.4}}, "one guest atom's, with equilibrium vacancies": {"100 °C": {"r²SCAN": -2.4, "PBEsol": -8.7, "RPBE": -1.5, "optB86b-vdW": -6.8}, "400 °C": {"r²SCAN": 4.2, "PBEsol": 0.7, "RPBE": 4.7, "optB86b-vdW": 1.8}, "800 °C": {"r²SCAN": 7.2, "PBEsol": 5.0, "RPBE": 7.5, "optB86b-vdW": 5.7}}}, "the lowest form, in r²SCAN": {"form": "The guest is on a site of Au, 0.04 Å from its centre. Empty site: Au (4.1 Å from the guest).", "guest's nearest atoms' distances, Å": {"Au": [2.83, 2.83, 2.83, 2.83, 2.84, 2.84, 2.84, 2.84, 2.87, 2.87, 2.88, 2.88]}, "guest's Bader charge, e": 0.48, "guest's Bader volume, Å³": 11.7, "guest's moment, μB": 0.19, "relaxation volume, Å³": -13.1, "atoms around the guest (x y z from it, Å)": "Au -2.00 0.02 -2.00; Au 0.00 -2.02 -1.98; Au 2.00 0.02 2.00; Au 1.98 -2.02 0.00; Au 2.01 0.02 -2.01; Au -1.99 -2.03 0.00; Au 0.00 -2.03 1.99; Au -2.01 0.01 2.01; Au 0.00 2.05 2.01; Au -2.01 2.05 0.00; Au 0.00 2.05 -2.02; Au 2.02 2.06 0.00"}, "the highest saddle, in r²SCAN": {"on a hop in which": "the guest moves 3.0 Å", "guest's nearest atoms' distances, Å": {"Au": [2.57, 2.57, 2.57, 2.57, 3.06, 3.06, 3.09, 3.09]}, "guest's Bader charge, e": 0.54, "guest's Bader volume, Å³": 14.0, "guest's moment, μB": 1.09, "relaxation volume, Å³": -8.4, "atoms around the guest (x y z from it, Å)": "Au 1.01 -1.01 2.13; Au 1.01 -1.01 -2.13; Au -1.02 1.02 2.12; Au -1.02 1.02 -2.12; Au 0.90 -2.93 0.00; Au 2.93 -0.90 0.00; Au -2.95 0.92 0.00; Au -0.92 2.95 0.00"}, "path": {"about": "Energies here are r²SCAN's with the quicker settings, over form A, which is the lowest with the final ones. These hops can be repeated without end, and each round advances the guest by 1.46 Å along [1 0 -1] on average.", "forms": {"A": {"energy, eV": 0.0, "form": "The guest is on a site of Au, 0.04 Å from its centre. Empty site: Au (4.1 Å from the guest)."}, "B": {"energy, eV": 0.11, "form": "The guest is on a site of Au, 0.04 Å from its centre. Empty site: Au (3.0 Å from the guest)."}}, "hops": [{"from": "B", "to": "B", "in which": "the guest moves 3.0 Å", "top, eV": 0.63}, {"from": "B", "to": "B", "in which": "an atom of Au moves 2.62 Å", "top, eV": 0.38}]}, "run_times": ["r²SCAN relaxation of the perfect supercell, in our DFT code (108 atoms): 112 s on 16 vCPUs (AMD EPYC).", "r²SCAN single points at the full cutoff, on the fine mesh with a search for lower electronic states, and on the coarse mesh, in our DFT code, 7 runs (107 to 108 atoms): 41 to 195 s each on one H100.", "single points in PBEsol, RPBE, optB86b-vdW, in our DFT code, 4 runs (107 to 108 atoms): 18 to 143 s each on one H100.", "relaxations of a reference crystal or molecule in each functional, in our DFT code, 4 runs (1 atoms): 7 to 22 s each on 8 vCPUs (AMD EPYC, Intel Xeon).", "a search for forms and paths with the learned potential PET-MAD-S 1.6, which only proposes structures (107 atoms): 553 s on 8 vCPUs (AMD EPYC).", "a stretch of the search for the lowest path, which is many r²SCAN relaxations and elastic bands, in our DFT code (107 atoms): 370 s on one H100.", "a search for single sites' forms with the learned potential PET-MAD-S 1.6, which only proposes structures, 2 runs (107 to 108 atoms): 91 to 205 s each on 4 vCPUs (Intel Xeon).", "r²SCAN relaxations of one site, in our DFT code, 2 runs (107 to 108 atoms): 84 to 885 s each on 8 vCPUs (AMD EPYC)."]}